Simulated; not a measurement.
{"formula": "Ni2Ti3V(PO4)6", "space_group": "P1", "property": "relaxed structure and formation energy", "method": {"name": "r²SCAN+U (U = 2.4 eV on Ni, 1.4 eV on Ti and 1 eV on V)", "program": "dft", "known_error": "On oxides and halides with a U in our tests, it missed measured formation enthalpies by 0.03 eV per atom and volumes by 1% on average. Its competing phases and elements may have used any of our builds. Put on one zero, their energies agreed within 0.13 meV per atom in nine of ten, but about one magnetic run in fifty ended in another state."}, "notes": ["A learned potential took the relaxation's first steps, and DFT finished it. No distortion of lower symmetry was looked for, except any that an order of spins or orbitals brings, so the crystal may be unstable against one.", "The hull is built from a list of measured and predicted phases of these elements, in the same method. Most of those were relaxed by a learned potential and then loosely by DFT, which in a few left the potential's cell as it was.", "The energies of the metals with a U, and of O₂, F₂ and Cl₂, each have a shift that is fitted to measured formation enthalpies.", "A label such as Ni1 counts that element's sites, in the structure's order.", "The formation energy is relative to Ni's fitted energy, Ti's fitted energy, V's fitted energy, black P (measured enthalpies usually start from red P or else from white P, which lies higher) and O₂'s fitted energy.", "In our tests on oxides, the gap in r²SCAN with a U missed measured ones by 0.5 eV on average, and was about as often too wide as too narrow.", "r²SCAN+U can choose the wrong magnetic order, or give one to a crystal that really has none.", "With a U, an order of the d orbitals can distort a crystal far more than it really does."], "caution": "Some of these results are doubtful; see the notes after them.", "structure": {"cell": {"a": 8.398, "b": 8.412, "c": 8.428, "alpha": 61.17, "beta": 61.32, "gamma": 61.31}, "sites": [["Ni", "1a", 0, 0, 0], ["Ni", "1a", 0.4992, 0.4997, 0.4976], ["Ti", "1a", 0.1419, 0.141, 0.14], ["Ti", "1a", 0.3542, 0.3547, 0.3521], ["Ti", "1a", 0.6451, 0.6446, 0.643], ["V", "1a", 0.858, 0.8611, 0.8586], ["P", "1a", 0.0473, 0.7477, 0.4564], ["P", "1a", 0.2484, 0.5464, 0.9491], ["P", "1a", 0.4579, 0.0466, 0.7463], ["P", "1a", 0.5466, 0.9514, 0.2482], ["P", "1a", 0.7484, 0.4583, 0.0448], ["P", "1a", 0.9506, 0.2487, 0.5443], ["O", "1a", 0.0109, 0.8111, 0.6124], ["O", "1a", 0.053, 0.9043, 0.2591], ["O", "1a", 0.092, 0.7434, 0.9438], ["O", "1a", 0.1125, 0.3218, 0.4905], ["O", "1a", 0.1811, 0.3917, 0.985], ["O", "1a", 0.2457, 0.5867, 0.4348], ["O", "1a", 0.2612, 0.0521, 0.9027], ["O", "1a", 0.3218, 0.491, 0.1109], ["O", "1a", 0.3919, 0.9871, 0.1807], ["O", "1a", 0.4099, 0.5648, 0.7524], ["O", "1a", 0.4391, 0.2443, 0.5852], ["O", "1a", 0.4906, 0.1127, 0.3222], ["O", "1a", 0.5112, 0.8864, 0.6718], ["O", "1a", 0.564, 0.7537, 0.4097], ["O", "1a", 0.5874, 0.438, 0.2423], ["O", "1a", 0.6137, 0.0092, 0.8132], ["O", "1a", 0.6733, 0.5113, 0.885], ["O", "1a", 0.7436, 0.9464, 0.0933], ["O", "1a", 0.7531, 0.4099, 0.5635], ["O", "1a", 0.8122, 0.6156, 0.0086], ["O", "1a", 0.887, 0.6728, 0.5085], ["O", "1a", 0.905, 0.2616, 0.0506], ["O", "1a", 0.9445, 0.0922, 0.7418], ["O", "1a", 0.9863, 0.1824, 0.3898]], "relaxed_in": "r²SCAN+U (U = 2.4 eV on Ni, 1.4 eV on Ti and 1 eV on V)", "before_relaxation": {"source": "a calculated one from the Materials Project", "space_group": "R3", "cell": {"a": 8.643, "c": 20.718}, "sites": [["Ni", "3a", 0, 0, 0], ["Ni", "3a", 0, 0, 0.4996], ["Ti", "3a", 0, 0, 0.144], ["Ti", "3a", 0, 0, 0.3558], ["Ti", "3a", 0, 0, 0.6458], ["V", "3a", 0, 0, 0.8596], ["P", "9b", 0.0003, 0.7039, 0.7511], ["P", "9b", 0.0015, 0.2964, 0.2507], ["O", "9b", 0.0045, 0.8002, 0.8118], ["O", "9b", 0.0123, 0.8339, 0.4224], ["O", "9b", 0.0141, 0.1957, 0.3103], ["O", "9b", 0.0173, 0.1873, 0.9283], ["O", "9b", 0.1452, 0.4728, 0.8567], ["O", "9b", 0.1452, 0.6725, 0.3566], ["O", "9b", 0.1685, 0.6825, 0.7416], ["O", "9b", 0.1714, 0.4839, 0.2422]]}}, "values": {"formation_energy_eV_per_atom": -2.586, "energy_above_hull_meV_per_atom": 19, "band_gap_eV": 0.7, "gap_is_direct": true, "least_direct_gap_eV": 0.7, "density_g_per_cm3": 3.38, "volume_Å3_per_atom": 12.03, "magnetic_order": "ferrimagnetic", "kind_of_order_is_decided_in_this_method": false, "net_moment_μB_per_formula_unit": 3.0, "dimensions_of_bonding": 3, "is_polar": true, "nearest_neighbours_Å": {"P–O": 1.5, "Ti–O": 1.86, "V–O": 1.94, "Ni–O": 2.1}, "neighbours": {"Ni1 and Ni2": "6 O at 2.10 to 2.16 Å", "Ti1": "6 O at 1.96 to 2.09 Å [TiO₆ octahedron, angles 79 to 100°]", "Ti2 and Ti3": "6 O at 1.86 to 2.04 Å [TiO₆ octahedron, angles 77 to 98°]", "V": "6 O at 1.94 to 2.06 Å [VO₆ octahedron, angles 79 to 98°]", "P1, P2, P3, P4, P5 and P6": "4 O at 1.50 to 1.56 Å", "O1, O16 and O20": "1 P at 1.50 to 1.51 Å and 1 V at 1.94 to 1.97 Å (P–O–V 153°)", "O2, O6, O7, O10, O11, O14, O15, O19 and O22": "1 P at 1.54 to 1.56 Å, 1 Ti at 2.03 to 2.09 Å and 1 Ni at 2.12 to 2.16 Å", "O3, O18 and O23": "1 P at 1.53 to 1.54 Å, 1 V at 2.03 to 2.06 Å and 1 Ni at 2.10 to 2.13 Å", "O4, O5, O8, O9, O12, O13, O17, O21 and O24": "1 P at 1.50 to 1.54 Å and 1 Ti at 1.86 to 1.97 Å (P–O–Ti 150 to 156°)"}, "shortest_distances_of_other_pairs_Å": {"Ni–V": 2.87, "Ni–Ti": 2.88}, "lowest_mixture_of_other_formulas": [{"formula": "TiP2O7", "space_group": "P2_1/c", "share_of_atoms": 0.417, "formation_energy_eV_per_atom": -2.761, "structure_is_by_analogy": true}, {"formula": "NiTi2O2(PO4)2", "space_group": "P2_1/c", "share_of_atoms": 0.312, "formation_energy_eV_per_atom": -2.706, "structure_is_from": "the Materials Project"}, {"formula": "VPO4", "space_group": "Cmcm", "share_of_atoms": 0.167, "formation_energy_eV_per_atom": -2.574, "structure_is_from": "the Materials Project"}, {"formula": "Ni3(PO4)2", "space_group": "P2_1/c", "share_of_atoms": 0.09, "formation_energy_eV_per_atom": -1.996, "structure_is_from": "the Materials Project"}, {"formula": "Ni", "share_of_atoms": 0.014}], "energy_above_that_mixture_meV_per_atom": 19}, "notes_on_the_results": {"notes": ["The lowest orders that were compared lie within 1 meV per magnetic atom of each other, so in this method the crystal would order only below about 10 K, if at all, unless other pairs of spins couple more strongly.", "The crystal's structure is within 0.1 Å of space group R3.", "The crystal's relaxation began in space group R3 with 36 atoms in the primitive cell, and didn't keep that symmetry.", "Through its 6 O, Ni1 shares faces with 1 Ti and 1 V, and corners with 6 P. Through its 6 O, Ni2 shares faces with 2 Ti, and corners with 6 P. Through its 6 O, each Ti shares a face with 1 Ni, and corners with 6 P. Through its 6 O, V shares a face with 1 Ni, and corners with 6 P. Through its 4 O, each P shares corners with 2 Ni, 3 Ti and 1 V.", "No other structure of this formula was found to lie lower.", "The lowest calculated mixture of competing phases rests on the fitted energy of Ni, with which that metal's compounds are usually off by 0.1 eV for each of its atoms, and seldom by over 0.3. Alloys and other metal-rich compounds of Ni are left out in r²SCAN+U, and one of them might lower the mixture.", "The magnetic order is undecided, since the lowest states are too close to rank with confidence.", "Occupations of the d shells' natural orbitals, out of 1 for each spin, with U = 2.4 eV on Ni and 1.4 eV on Ti and 1 eV on V: Ni1, majority 1.00 × 5 and minority 1.00 × 2, 0.99, 0.11, 0.10; Ni2, majority 1.00 × 5 and minority 1.00 × 2, 0.99, 0.11, 0.10; Ti1, majority 0.93, 0.21, 0.20, 0.11 × 2 and minority 0.20, 0.19, 0.10 × 2, 0.06; Ti2, majority 0.27 × 2, 0.21, 0.17 × 2 and minority 0.27, 0.26, 0.17 × 2, 0.13. Other sites are left out.", "The electrons with a U may settle in several states, and this is the lowest that a search found in this cell. The orbitals with a U have less symmetry than the starting structure, and the atoms were free to follow.", "The band gap is direct, at the zone-boundary point k = (0.5, 0.5, 0.5). Both edges of the gap belong to the majority spin. Here k is in the reciprocal axes of the conventional cell."]}, "run_times": {"relaxation_and_ground_state": ["The learned potential PET-OMat, first guess at the structure, which DFT may not use (36 atoms): 20 s on 4 vCPUs (AMD EPYC).", "r²SCAN+U single point (36 atoms, 3×3×3 k-mesh, spin-polarised): 44 s on 16 vCPUs (AMD EPYC).", "r²SCAN+U search for the lowest filling of the orbitals, 3 runs (36 atoms, spin-polarised, light settings): from 48 s (8 k-points) to 22 min (9 k-points) on 4 vCPUs (AMD EPYC), summing to 31 min.", "r²SCAN+U single point, 51 runs: from 26 s (36 atoms, 3×3×3 k-mesh, spin-polarised, light settings) to 5.8 min (72 atoms, 72 k-points, spin-polarised) on 16 vCPUs (AMD EPYC), summing to 82 min.", "r²SCAN+U relaxation, 9 runs: from 81 s (36 atoms, 5×5×5 k-mesh, 2 steps) to 12 min (36 atoms, 98 k-points, spin-polarised, 16 steps) on 16 vCPUs (AMD EPYC), summing to 45 min.", "r²SCAN+U single point with band energies, 3 runs (36 atoms, 144 k-points, spin-polarised): from 2.4 min (bands at 15 k-points) to 5.1 min (bands at 229 k-points) on 16 vCPUs (AMD EPYC), summing to 11 min.", "Together these used 39 vCPU-hours."]}}